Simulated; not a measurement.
{"formula": "NaH3F4", "space_group": "R-3c", "property": "spin–orbit splittings at the band edges", "method": {"name": "r²SCAN with spin–orbit coupling", "program": "dft", "known_error": "In our tests on 11 semiconductors with no atom heavier than tellurium, r²SCAN's split-off energies were typically 5% under the measured ones (in Carrier and Wei, arXiv:cond-mat/0403409), while its gaps are usually too narrow, and its spin splittings have had only one test against measurement (Sakano et al., arXiv:1205.3005)."}, "notes": ["The bands, and so the gap, were made self-consistent with spin–orbit coupling, with no atom moved.", "The crystal has an inversion, which with time reversal keeps every level twofold, so no band's spins are split.", "The remaining notes are on the crystal's structure and ground state.", "The gap of a halide in r²SCAN is typically 25 to 35% too narrow, by our tests."], "caution": "The crystal's structure or ground state is in some doubt; see the notes after the results.", "structure": {"cell": {"a": 6.438, "c": 13.191}, "sites": [["Na", "6b", 0, 0, 0], ["H", "18e", 0.2116, 0, 0.25], ["F", "6a", 0, 0, 0.25], ["F", "18e", 0.3663, 0, 0.25]], "relaxed_in": "r²SCAN", "starting_structure": "a guess, made by putting other elements into another crystal's structure, and relaxing or resizing it with learned potentials"}, "values": {"r²SCAN_gap_without_the_coupling_eV": 8.12, "r²SCAN_gap_with_the_coupling_eV": 8.12, "valence_top_at": "Γ", "conduction_bottom_at": "Γ", "valence_spin_splitting_meV": 0, "valence_spin_splitting_coefficient_α_eV_Å": 0, "conduction_spin_splitting_meV": 0, "conduction_spin_splitting_coefficient_α_eV_Å": 0}, "ground_state": {"method": "r²SCAN", "program": "dft", "energy_above_hull_meV_per_atom": 0, "magnetic_order": "none"}, "notes_on_the_results": {"notes": ["Without the coupling, neither edge is a threefold level that lies clear of the other bands, so no split-off energy is given.", "The remaining notes are on the crystal's structure and ground state.", "The crystal's relaxation moved far from the starting structure."]}, "run_times": {"this_property": ["r²SCAN+SOC single point with band energies (16 atoms, 4×4×4 k-mesh, with a search for the band edges over many further k-points): 5 s on 16 vCPUs (AMD EPYC)."]}}